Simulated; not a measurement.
{"formula": "KZnIn6", "space_group": "P4/mmm", "property": "optical response and colour of a metal", "method": {"name": "r²SCAN", "program": "dft", "known_error": "In our tests on 21 metals, its reflectance near 633 nm missed the measured one by 4 percentage points in the median, but by 19 to 28 in copper, TiN and AuAl₂, and in an earlier test by 38 in VN."}, "notes": ["The spectrum is that of independent particles, without local fields or spin–orbit coupling. The free electrons' damping isn't calculated, but taken as 0.1 eV. The transitions between bands are smeared by 0.1 eV, and their lifetimes, which would smooth peaks and dips, are left out.", "A reflectance is a flat surface's at normal incidence, and the colour is that of its mirror reflection in daylight. They and ε are means over polarisations. The film is free-standing and has that mean ε, and the sunlight is AM1.5G. The sphere is far smaller than the wavelength, and a value for a range is a mean over photon energy. The dip is the lowest clear local minimum from 390 to 750 nm, and its place is only rough.", "The lowest plasmon is taken as the first energy at which ε₁ rises through zero with an ε₂ under 2, or under 5 if that zero is sharp. The strongest peak of energy loss can lie far higher. Over 8 eV ε₁ often grazes zero, so the plasmon can be many eV wide, and another zero could have counted. Its energy hasn't been tested against measurement."], "values": {"unscreened_plasma_energy_of_free_electrons_eV": 3.98, "least_unscreened_plasma_energy_over_polarisations_eV": 2.77, "polarisation_of_plasmon_and_onset": "across c", "lowest_plasmon_eV": 10.63, "interband_onset_eV": null, "reflectance_percent": {"450 nm": 67, "550 nm": 66, "633 nm": 67, "650 nm": 69}, "permittivity_at_633_nm": {"ε1": -7.8, "ε2": 19}, "dip_in_reflectance": {"wavelength_nm": 480, "reflectance_percent": 64}, "interband_ε2": {"0.5 eV": 105, "0.75 eV": 74, "1 eV": 45, "1.25 eV": 37, "1.5 eV": 30, "2 eV": 19, "3 eV": 13, "5 eV": 2.6}, "plasmonic_quality_−ε1/ε2_at_633_nm": 0.41, "colour_CIELAB": {"L*": 85, "a*": 1, "b*": 0, "C*": 1}, "sunlight_absorbed_by_an_opaque_piece_percent": 30, "daylight_through_a_10_nm_film_percent": 20, "width_of_hyperbolic_range_eV": 0.0, "absorption_of_a_small_sphere_in_water_um2_per_um3": {"400 to 700 nm": 13, "700 to 1350 nm": 3.1}, "mean_interband_ε2_from_800_to_2500_nm": 56}, "structure": {"cell": {"a": 4.97, "c": 8.995}, "sites": [["K", "1a", 0, 0, 0], ["Zn", "1b", 0, 0, 0.5], ["In", "2h", 0.5, 0.5, 0.1575], ["In", "4i", 0, 0.5, 0.3336]], "relaxed_in": "r²SCAN", "starting_structure": "a calculated one from the Alexandria database"}, "ground_state": {"method": "r²SCAN", "program": "dft", "energy_above_hull_meV_per_atom": 3, "magnetic_order": "none"}, "notes_on_the_results": {"notes": ["The free electrons' plasma energy is 3.98 eV (4.5 across c and 2.8 along c). The plasmon is given for light polarised across c, where the crystal conducts best. With the transitions between bands, the lowest plasmon lies at 10.63 eV, where that polarisation's ε₁ rises through zero and ε₂, with the free electrons' part, is 0.20.", "For light polarised across c, the ε₂ of the transitions between bands is already over 1 at 0.3 eV, the lowest energy that is looked at, so no onset is given. A clear window, in which it stays under 1 just above the plasmon, is looked for only where the plasmon lies under 5 eV.", "At 633 nm, by axis, ε is −15 + 15i across c and 7.4 + 28i along c. Depending on the polarisation, it reflects 73% across c and 56% along c, a contrast of 18 points by the unrounded values.", "The absorption of a small sphere of it in water has no strong, clear peak between 0.5 and 5 eV, but rises to 139 μm² per μm³ by 5 eV. The sphere's plasmon needs ε₁ near −3.5 and a small ε₂.", "From 0.52 eV to 2.23 eV, ε₁ is negative for one polarisation and positive for another. But to count as hyperbolic it has to be larger in size than ε₂ in both, and no such range is 0.05 eV wide. Within that stretch it comes nearest at 1.04 eV, where ε is −44 + 51i across c and 27 + 32i along c."]}, "run_times": {"this_property": ["r²SCAN single point with independent-particle optics (8 atoms, 294 k-points, 147-point k-mesh for the optics, 111 bands, k·p interpolation between the k-points): 91 s on 4 vCPUs (Intel Xeon)."]}}